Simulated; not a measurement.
{"material": "amorphous Al₈₀B₂₀ oxynitride with 24% N", "nominal_atomic_percent": {"Al": 34.2, "B": 8.55, "N": 13.74, "O": 43.51}, "how_its_cells_were_made": "The learned potential PET-MAD-S 1.6 cooled 6 melts of about 101 atoms (starting temperature 3500 to 4200 K) at 96 to 120 K/ps, with its pressure corrected to DFT's, to 45% of their starting temperature, and then to 300 K in a few ps. VASP, in r²SCAN+rVV10 without spin, then relaxed each glass's atoms and volume at 0 K. Springs kept the hot anions from pairing. So fast a quench leaves more disorder than a real glass has, and the composition may really crystallise or unmix.", "cell": "Number 3 of 6. One cell's values scatter about the glass's.", "atoms_in_the_cell": {"Al": 34, "B": 8, "N": 14, "O": 42}, "structure": {"method": "A learned potential's quench, last relaxed in r²SCAN+rVV10 by our DFT code.", "cubic_cell_side_angstrom": 10.216, "positions_angstrom": {"Al": [[5.98, 9.77, 3.53], [8.66, 6.26, 1.26], [3.07, 4.59, 1.1], [1.66, 2.4, 2.84], [10.14, 1.98, 8.22], [4.97, 2.64, 9.51], [8.27, 3.51, 0.15], [3.98, 0.06, 8.32], [5.49, 5.95, 0.44], [1.06, 4.57, 6.84], [0.6, 5.34, 9.46], [8.84, 8.86, 2.42], [2.95, 9.72, 2.61], [1.24, 9.54, 7.62], [10.08, 8.75, 9.77], [5.05, 4.91, 3.57], [10.19, 2.71, 4.95], [7.28, 8.74, 8.33], [0.56, 9.3, 4.82], [4.81, 7.03, 7.54], [8.36, 2.03, 3.03], [6.84, 5.91, 6.1], [6.29, 1.42, 6.86], [3.3, 8.46, 10.1], [5.88, 3.31, 1.62], [7.91, 4.44, 3.55], [1.22, 7.15, 1.75], [3.56, 8.94, 5.58], [9.57, 7.24, 7.08], [9.81, 6.44, 4.28], [2.01, 5.05, 4.15], [1.84, 0.55, 0.13], [6.17, 8.41, 1.06], [2.12, 0.99, 5.4]], "B": [[4.63, 0.55, 1.0], [3.68, 5.92, 5.74], [5.81, 2.1, 4.27], [7.98, 3.51, 7.67], [6.36, 4.8, 8.65], [2.22, 3.12, 9.26], [6.22, 8.85, 6.21], [9.29, 0.84, 0.93]], "N": [[2.37, 9.59, 4.32], [4.76, 9.95, 2.18], [6.5, 7.63, 6.95], [4.81, 4.89, 1.74], [3.71, 0.14, 10.17], [2.82, 0.05, 6.85], [7.2, 4.73, 7.52], [3.42, 3.45, 9.96], [1.45, 1.97, 9.28], [1.63, 8.8, 9.25], [5.36, 9.12, 5.11], [9.72, 7.75, 1.16], [7.65, 3.45, 2.0], [6.43, 3.84, 9.78]], "O": [[8.82, 5.82, 2.97], [10.0, 0.24, 8.01], [7.09, 8.69, 2.61], [2.1, 2.5, 4.55], [8.41, 3.08, 4.57], [0.23, 5.93, 7.8], [1.78, 5.87, 0.56], [8.72, 0.45, 2.15], [6.82, 9.93, 6.97], [9.03, 3.43, 8.59], [3.72, 5.79, 4.24], [5.1, 1.48, 8.18], [5.36, 1.76, 0.85], [8.92, 8.06, 8.51], [2.21, 4.06, 2.56], [0.35, 4.73, 4.93], [4.92, 5.58, 6.36], [2.52, 5.07, 5.98], [6.59, 5.3, 4.37], [10.16, 2.41, 3.07], [9.37, 5.01, 0.25], [2.16, 1.0, 1.93], [3.44, 7.3, 6.27], [7.02, 6.69, 0.87], [5.3, 3.09, 3.44], [6.76, 1.2, 3.72], [2.39, 8.42, 1.57], [4.33, 8.5, 8.45], [1.21, 6.53, 3.41], [0.41, 2.89, 6.68], [1.65, 4.24, 8.57], [0.29, 0.78, 5.2], [8.69, 6.54, 5.71], [7.71, 2.31, 7.11], [8.88, 1.85, 0.2], [9.63, 8.38, 3.9], [0.09, 0.03, 0.54], [4.66, 7.52, 0.63], [5.35, 1.95, 5.51], [5.4, 5.85, 8.87], [6.87, 9.25, 9.92], [0.53, 8.38, 6.36]]}}, "density": {"method": "The volume that VASP's r²SCAN+rVV10 gave after the learned potential's quench.", "known_error": "It was 4% from the measured density (root mean square) in 45 oxide glasses and dense films.", "g_per_cm3": 2.92}, "thermal_conductivity": {"method": "Calculated by the harmonic theory of Allen and Feldman, in r²SCAN+rVV10 without spin, by our plane-wave PAW DFT code. That relaxed the cell's atoms again at its volume, to 0.003 eV/Å, and found its force constants by perturbation theory, at 500 eV and Γ. They were interpolated to 4×4×4 wavevectors, with the long-ranged forces of the Born charges. A mode's diffusivity sums its couplings to the others by the heat flux, and we gave that sum's delta function a Gaussian's standard deviation of 1.7 meV, which is four spacings of the lower half of the modes. The modes have Bose–Einstein statistics, and the structure is frozen at every temperature. Anharmonicity, the long free paths of sound waves, any electrons' heat and a film's interfaces are left out.", "known_error": "It usually reads low, and it failed its check on films. For about 55 bulk oxide glasses at room temperature, it gave a median 0.8 of the measured value, and 0.65 to 1.1 for eight in ten. About a quarter of those were measured as diffusivities, which we multiplied by our own heat capacities. For 19 oxide and nitride films the median was 0.8 too, but that range was 0.5 to 1.6, and it predicted the changes between one laboratory's films no better than assuming none. In–Zn and In–Ga–Zn oxides read 0.45 to 0.75, and no oxide of Hf or Zr could be checked. Other temperatures are nearly unchecked, and the cold values can be much lower still, as Si₃N₄'s was at 100 K.", "at_300_k_w_per_m_k": 1.36, "along_x_y_and_z_at_300_k_w_per_m_k": [1.23, 1.33, 1.53], "by_temperature_w_per_m_k": {"100 K": 0.522, "150 K": 0.831, "200 K": 1.07, "250 K": 1.24, "300 K": 1.36, "400 K": 1.52, "500 K": 1.62, "600 K": 1.68}}, "dielectric_response": {"method": "Perturbation theory in r²SCAN+rVV10 by our DFT code, on a shifted 2×2×2 mesh, with the ions' part from the harmonic modes at Γ. One soft mode can dominate that part in a cell.", "known_error": "These weren't themselves checked against measurements. In 356 oxide cells both constants were a median 2% above those of a method in VASP, whose static constant erred by about 25% against measured oxides. That one was 1.6 to 1.8 times too high for five of nine films with much La or Zr, and only 0.4 to 0.6 of the four highest measured constants, those of Nb₂O₅, SrTa₂O₆, LaLuO₃ and a bismuth borate.", "electronic_dielectric_constant": 3.03, "static_dielectric_constant": 8.54, "mean_born_charges_e": {"Al": 2.72, "B": 2.07, "N": -2.18, "O": -1.87}}, "run_times": ["r²SCAN+rVV10 relaxation, perturbation theory with a field and Allen–Feldman sums in our DFT code (98 atoms): 342 s on 16 vCPUs (AMD EPYC)."]}